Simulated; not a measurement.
{"formula": "Sr2Ru2BP2", "space_group": "C2/m", "property": "Mössbauer parameters", "of": {"nucleus": "99Ru"}, "method": {"name": "r²SCAN", "program": "dft", "known_error": "In our tests its isomer shifts missed 11 measured ones by 0.06 mm/s on average, of a range of 1.9."}, "notes": ["The parameters are for atoms at rest. Velocities are for the γ ray of 89.4 keV. The coupling is eQVzz, for the excited level's tabulated quadrupole moment Q of +231 mb (Stone, IAEA, INDC(NDS)-0833, 2021).", "The isomer shift is against Ru metal, from the density at the nucleus by a straight line that is fitted to the measured shifts of 11 sites. Four of those are complex ions, which we calculated in salts of our own choice. We haven't compared this nucleus's calculated couplings with measured ones."], "values": {"sites": {"Ru": {"isomer_shift_mm_per_s": -0.14, "quadrupole_coupling_mm_per_s": 0.32, "Vzz_1e21_V_per_m2": 4.17, "asymmetry": 0.09, "Vzz_axis": "at 43° to its shortest bond (to B)"}}}, "structure": {"cell": {"a": 11.311, "b": 4.073, "c": 7.237, "beta": 124.82}, "sites": [["Sr", "4i", 0.437, 0, 0.6771], ["Ru", "4i", 0.1949, 0, 0.0756], ["B", "2a", 0, 0, 0], ["P", "4i", 0.1967, 0, 0.7542]], "relaxed_in": "r²SCAN", "starting_structure": "a calculated one from the Alexandria database"}, "ground_state": {"method": "r²SCAN", "program": "dft", "energy_above_hull_meV_per_atom": 52, "magnetic_order": "none"}, "notes_on_the_results": {"notes": ["By Löwdin's projections, Ru's d orbitals hold 7.38 electrons, and dxy + dx²−y² − (dxz + dyz)/2 − dz² is −0.13, with z along the axis of Vzz. These counts move charge from anions to cations, so they compare only between sites with like neighbours, and to about 0.03 electron. A positive imbalance makes Vzz more positive, but uneven p orbitals, which aren't counted, often outweigh it."]}, "run_times": {"this_property": ["r²SCAN single point with electric field gradients, 2 runs (7 atoms): 13 s (1,536 k-points) and 27 s (3,267 k-points) on 16 vCPUs (AMD EPYC).", "r²SCAN single point (7 atoms, 672 k-points): 11 s on 16 vCPUs (AMD EPYC).", "Together these used 14 vCPU-minutes."]}}